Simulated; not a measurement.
{"material": "amorphous Hf₆₅Ba₃₅ oxynitride with 31% N", "nominal_atomic_percent": {"Ba": 14.41, "Hf": 26.76, "N": 18.24, "O": 40.59}, "how_its_cells_were_made": "The learned potential PET-MAD-S 1.6 cooled 6 melts of about 99 atoms (starting temperature 4500 K) at 98 to 99 K/ps, with its pressure corrected to DFT's, to 45% of their starting temperature, and then to 300 K in a few ps. VASP, in r²SCAN+rVV10 without spin, then relaxed each glass's atoms and volume at 0 K. Springs kept the hot anions from pairing. So fast a quench leaves more disorder than a real glass has, and the composition may really crystallise or unmix.", "cell": "Number 4 of 6. One cell's values scatter about the glass's.", "atoms_in_the_cell": {"Ba": 14, "Hf": 27, "N": 18, "O": 41}, "structure": {"method": "A learned potential's quench, last relaxed in r²SCAN+rVV10 by our DFT code.", "cubic_cell_side_angstrom": 11.609, "positions_angstrom": {"Ba": [[1.42, 0.32, 6.7], [6.07, 7.01, 1.01], [6.19, 11.4, 8.7], [5.62, 2.85, 1.71], [5.54, 9.82, 4.94], [8.8, 5.65, 2.93], [10.94, 7.11, 0.31], [2.89, 5.18, 0.38], [11.06, 9.13, 8.49], [1.09, 6.03, 3.19], [1.96, 4.21, 6.06], [2.43, 1.65, 3.1], [2.68, 9.44, 2.57], [5.12, 3.85, 9.23]], "Hf": [[5.58, 10.74, 0.88], [1.91, 6.49, 8.71], [10.57, 2.94, 1.2], [4.95, 2.09, 6.18], [7.71, 7.42, 6.2], [8.51, 3.73, 10.66], [2.44, 8.43, 5.95], [8.61, 3.07, 7.33], [11.26, 4.29, 9.49], [10.2, 5.68, 6.77], [1.65, 1.96, 10.96], [7.97, 6.57, 9.3], [2.47, 9.9, 10.46], [4.33, 5.74, 3.73], [4.88, 7.97, 9.52], [7.38, 1.32, 4.24], [11.4, 10.86, 0.57], [10.17, 2.76, 4.49], [8.45, 9.37, 11.13], [10.69, 8.09, 4.82], [8.99, 10.87, 6.22], [8.2, 9.33, 2.74], [6.76, 4.38, 5.11], [8.5, 0.71, 1.03], [10.67, 11.37, 3.57], [4.68, 6.39, 6.75], [10.27, 0.96, 9.59]], "N": [[3.26, 6.79, 5.18], [8.3, 2.78, 0.79], [6.46, 6.84, 7.95], [9.64, 10.51, 1.7], [3.41, 5.4, 8.05], [7.34, 11.15, 11.34], [9.29, 4.86, 8.69], [9.69, 7.64, 6.79], [8.21, 3.23, 4.17], [6.24, 9.4, 2.25], [10.64, 10.16, 5.26], [8.35, 5.4, 5.91], [10.58, 1.14, 0.11], [10.31, 4.39, 11.38], [8.69, 2.14, 9.22], [4.54, 9.78, 10.8], [6.69, 3.22, 6.88], [0.31, 2.31, 9.37]], "O": [[10.47, 3.49, 6.34], [7.52, 9.59, 6.74], [4.67, 4.5, 5.62], [3.4, 2.85, 10.99], [10.64, 7.57, 2.86], [11.27, 6.04, 5.12], [7.27, 5.31, 10.68], [6.17, 0.49, 5.81], [8.9, 1.31, 5.86], [0.66, 11.12, 2.42], [9.43, 7.82, 10.03], [4.59, 1.57, 8.06], [10.13, 10.46, 10.5], [3.71, 6.92, 2.24], [10.88, 3.95, 3.0], [4.72, 6.39, 10.61], [4.14, 0.11, 1.79], [8.48, 8.08, 1.07], [1.21, 7.78, 7.35], [3.15, 4.29, 3.06], [1.06, 8.35, 4.46], [8.44, 8.07, 4.29], [2.72, 7.97, 9.83], [0.95, 9.17, 0.12], [1.03, 2.96, 0.94], [10.04, 11.43, 7.9], [0.39, 5.27, 7.87], [0.05, 1.3, 4.51], [5.67, 2.44, 4.18], [4.13, 8.28, 7.44], [8.28, 10.93, 4.19], [6.9, 8.31, 10.23], [6.14, 5.11, 3.0], [1.0, 5.61, 10.35], [6.03, 6.73, 5.12], [3.03, 10.19, 5.2], [1.71, 0.05, 11.42], [9.64, 1.41, 2.86], [6.91, 0.71, 2.29], [1.8, 10.52, 8.78], [3.02, 1.96, 5.6]]}}, "density": {"method": "The volume that VASP's r²SCAN+rVV10 gave after the learned potential's quench.", "known_error": "It was 4% from the measured density (root mean square) in 45 oxide glasses and dense films.", "g_per_cm3": 8.12}, "thermal_conductivity": {"method": "Calculated by the harmonic theory of Allen and Feldman, in r²SCAN+rVV10 without spin, by our plane-wave PAW DFT code. That relaxed the cell's atoms again at its volume, to 0.003 eV/Å, and found its force constants by perturbation theory, at 500 eV and Γ. They were interpolated to 4×4×4 wavevectors, with the long-ranged forces of the Born charges. A mode's diffusivity sums its couplings to the others by the heat flux, and we gave that sum's delta function a Gaussian's standard deviation of 0.89 meV, which is four spacings of the lower half of the modes. The modes have Bose–Einstein statistics, and the structure is frozen at every temperature. Anharmonicity, the long free paths of sound waves, any electrons' heat and a film's interfaces are left out.", "known_error": "It usually reads low, and it failed its check on films. For about 55 bulk oxide glasses at room temperature, it gave a median 0.8 of the measured value, and 0.65 to 1.1 for eight in ten. About a quarter of those were measured as diffusivities, which we multiplied by our own heat capacities. For 19 oxide and nitride films the median was 0.8 too, but that range was 0.5 to 1.6, and it predicted the changes between one laboratory's films no better than assuming none. In–Zn and In–Ga–Zn oxides read 0.45 to 0.75, and no oxide of Hf or Zr could be checked. Other temperatures are nearly unchecked, and the cold values can be much lower still, as Si₃N₄'s was at 100 K.", "at_300_k_w_per_m_k": 0.604, "along_x_y_and_z_at_300_k_w_per_m_k": [0.611, 0.588, 0.611], "by_temperature_w_per_m_k": {"100 K": 0.35, "150 K": 0.447, "200 K": 0.518, "250 K": 0.568, "300 K": 0.604, "400 K": 0.647, "500 K": 0.671, "600 K": 0.685}}, "dielectric_response": {"method": "Perturbation theory in r²SCAN+rVV10 by our DFT code, on a shifted 2×2×2 mesh, with the ions' part from the harmonic modes at Γ. One soft mode can dominate that part in a cell.", "known_error": "These weren't themselves checked against measurements. In 356 oxide cells both constants were a median 2% above those of a method in VASP, whose static constant erred by about 25% against measured oxides. That one was 1.6 to 1.8 times too high for five of nine films with much La or Zr, and only 0.4 to 0.6 of the four highest measured constants, those of Nb₂O₅, SrTa₂O₆, LaLuO₃ and a bismuth borate.", "electronic_dielectric_constant": 4.69, "static_dielectric_constant": 20.3, "mean_born_charges_e": {"Ba": 2.87, "Hf": 4.35, "N": -2.98, "O": -2.54}}, "run_times": ["r²SCAN+rVV10 relaxation, perturbation theory with a field and Allen–Feldman sums in our DFT code (100 atoms): 1,148 s on 16 vCPUs (AMD EPYC)."]}